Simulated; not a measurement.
{"formula": "Ti2Se3", "space_group": "R-3c", "property": "electric field gradients and quadrupole couplings", "method": {"name": "r²SCAN", "program": "dft", "known_error": "In our tests on 74 crystals, none a known magnet or with a U, 83 quadrupole couplings lay typically 10% from the measured ones, but small ones can be far off, and in four salts with nearly degenerate d orbitals Fe's Mössbauer splittings were mostly 1.6 to 3 times too large."}, "notes": ["The gradients are for atoms at rest. Vzz is the tensor's principal value of largest size. A coupling is the size of eQVzz/h, for the isotope's tabulated quadrupole moment Q (Stone, IAEA, INDC(NDS)-0833, 2021).", "The gradients are those of the magnetic state, whose order, uneven filling of the orbitals or slight distortion can give a site a gradient or an asymmetry that the structure's symmetry forbids. Where it makes a site's atoms differ, the largest is given. An NQR line leaves out the hyperfine field of that order, which would split it.", "The remaining notes are on the crystal's structure and ground state.", "Without a U, r²SCAN can turn an insulating sulfide or selenide with moments into a metal, as r²SCAN did GaV₄S₈ in our tests, though most such metals had no gap in HSE06 either.", "r²SCAN can give a metal moments that are too large, or that the real one lacks, and can choose the wrong order."], "caution": "Some of these results are doubtful; see the notes after them.", "structure": {"cell": {"a": 6.331, "c": 18.106}, "sites": [["Ti", "12c", 0, 0, 0.1636], ["Se", "18e", 0.3305, 0, 0.25]], "relaxed_in": "r²SCAN", "starting_structure": "a calculated one from the Alexandria database"}, "values": {"sites": {"Ti": {"Vzz_1e21_V_per_m2": -1.43, "asymmetry": 0.0, "Vzz_axis": "along c", "isotope": "49Ti", "quadrupole_coupling_size_MHz": 8.57, "highest_NQR_line_MHz": 1.84}, "Se": {"Vzz_1e21_V_per_m2": -5.12, "asymmetry": 0.06}}}, "ground_state": {"method": "r²SCAN", "program": "dft", "energy_above_hull_meV_per_atom": 51, "magnetic_order": "ferromagnetic"}, "notes_on_the_results": {"notes": ["At Se, a coarser mesh of k-points may change the gradient by up to a quarter, or by 0.04 × 10²¹ V/m² where it is small.", "The remaining notes are on the crystal's structure and ground state.", "The crystal lies 51 meV per atom above another structure of this formula, one from OQMD in space group P2_1/m.", "The Ti ions lie on a symmetry axis and, by a rough count from the net moment, may have their d level partly filled, and no run started from a Jahn–Teller distortion that alternates from ion to ion. So r²SCAN could have missed a gap that needs such a distortion, or an order of the orbitals or charges."]}, "run_times": {"this_property": ["r²SCAN single point with electric field gradients, 2 runs (10 atoms, spin-polarised): 28 s (1,024 k-points) and 1.7 min (13×13×13 k-mesh) on 16 vCPUs (Intel Xeon)."]}}